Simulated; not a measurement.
{"material": "CuAu(101) on Ti-ended Ti₂SC(0001) (211 MAX structure)", "family": "metal films on conducting carbides and nitrides", "design": {"metal": "CuAu(101)", "substrate": "Ti2SC(0001):Ti"}, "interface": "CuAu(101) on Ti-ended Ti₂SC(0001) (211 MAX structure)", "metal_structure": "L1₀", "model": "A clean film on a clean face, at 0 K. It is strained to a common cell with at least six of its atoms to a layer, and never to a smaller one or a multiple of that, even where the two lattices match, so it usually meets the face at many different sites. The work of adhesion is the work to part them, or twice the metal's surface energy if that is less. The contact angle follows from it by the Young–Dupré equation.", "method": "r²SCAN+rVV10 with PAW at 450 eV, in the DFT code. The learned potential PET-MAD searched for the face's reconstruction and the film's placing, and DFT relaxed the lowest that it found, with the ceramic's lower half held and the film's outer layers rigid. There is no dipole correction. Each material's crystal and surface energy, and an insulator's band edges, were calculated once beforehand, and aren't among this design's timed runs.", "check_against_measurements": {"summary": "The work of adhesion was compared with published wetting, mostly read at second hand (Samsonov 1980, Xiao 1996, Nicholas 1998, Frage 2002, and others). Nearly all is of liquid drops, whose works were divided by 0.78, the median ratio of the liquids' measured tensions to the calculated surface energies. Only six pairs on these crystals were scored, too few for a verdict. Changes between Ag, Cu, Co and Ni on TiN were 0.89 J/m² off, against 1.68 for predicting none. The one change of substrate was 2.7 J/m² off, against a single doubtful angle for Co on ZrN, so the least change is supported only for a change of metal. On TiN and TiC, Ag, Cu, Co and Sn came out 0.5 to 1.2 J/m² too high. Pairs that reacted in the laboratory or were disputed were left out, though some are allowed here, such as Co on TiC. The angle was not scored, and the height is unchecked. Those six are all on the rock salt structure. Two that were found later, Cu on Mo₂C and Ag on Ti₂SnC, were missed by 0.1 and 0.2 J/m². The second was calculated to wet fully, so its value is just twice silver's surface energy. The other structures are unchecked, as are films of Sb, Bi and compounds.", "properties": {"work of adhesion": {"bar": "missed, with an error in a change of 1.30 J/m² where at most 0.45 was allowed, on 4 independent changes where 8 were needed", "least_change_taken_as_resolved": "1.5 J/m²"}}}, "warnings": ["This face's ending names its highest atoms, or an ionic crystal's highest cation, which needn't make up its whole outer plane.", "The film is perfectly ordered, and none of its elements is let gather at a face. Its contact angle is only formal."], "work_of_adhesion_J_per_m2": 2.81, "work_to_part_J_per_m2": 3.97, "work_to_part_before_sides_relax_J_per_m2": 4.1, "work_to_part_by_PET_MAD_J_per_m2": 3.46, "given_back_as_sides_relax_J_per_m2": {"film": 0.1, "ceramic": 0.03}, "contact_angle_degrees": 0, "metal_surface_energy_J_per_m2": 1.41, "ceramic_surface_energy_mean_of_both_faces_J_per_m2": 2.76, "first_layer_above_highest_ceramic_atom_angstrom": 2.31, "first_layer_to_nearest_ceramic_atom": {"Au–S": {"least_angstrom": 6.29, "mean_angstrom": 6.31, "film_atoms": 7, "film_atoms_near_the_least": 7, "near_means_within_angstrom": 0.35}, "Au–Ti": {"least_angstrom": 2.61, "mean_angstrom": 2.69, "film_atoms": 7, "film_atoms_near_the_least": 7, "near_means_within_angstrom": 0.35}, "Au–C": {"least_angstrom": 3.45, "mean_angstrom": 3.56, "film_atoms": 7, "film_atoms_near_the_least": 7, "near_means_within_angstrom": 0.35}, "Cu–S": {"least_angstrom": 6.38, "mean_angstrom": 6.39, "film_atoms": 7, "film_atoms_near_the_least": 7, "near_means_within_angstrom": 0.35}, "Cu–Ti": {"least_angstrom": 2.56, "mean_angstrom": 2.64, "film_atoms": 7, "film_atoms_near_the_least": 7, "near_means_within_angstrom": 0.35}, "Cu–C": {"least_angstrom": 3.48, "mean_angstrom": 3.63, "film_atoms": 7, "film_atoms_near_the_least": 6, "near_means_within_angstrom": 0.35}}, "in_the_top_angstrom_of_a_cell_of_the_bare_face": "1 Ti", "area_angstrom2": 88.4, "film_principal_strains": [0.0338, -0.0532], "angle_as_laid_between_film_shortest_in_plane_bond_and_face_shortest_repeat_degrees": 27.5, "k_mesh": [5, 2, 1], "crystals": ["Ti₂SC is indexed in P63/mmc, with a = 3.195 Å, c = 11.201 Å, as DFT relaxed it. It started from the Crystallography Open Database's entry 9008971, which PET-MAD relaxed first.", "CuAu is indexed in P4/mmm, with a = 2.845 Å, c = 3.533 Å, as DFT relaxed it. It started from the Crystallography Open Database's entry 9004223, which PET-MAD relaxed first."], "structure_relaxed_by_PET_MAD": {"cell_angstrom": [[-4.793, 2.767, 0.0], [-7.989, -13.837, 0.0], [0.0, 0.0, 29.613]], "elements": ["S", "S", "S", "S", "S", "S", "S", "S", "S", "S", "Ti", "Ti", "Ti", "Ti", "Ti", "Ti", "Ti", "Ti", "Ti", "Ti", "C", "C", "C", "C", "C", "C", "C", "C", "C", "C", "Ti", "Ti", "Ti", "Ti", "Ti", "Ti", "Ti", "Ti", "Ti", "Ti", "S", "S", "S", "S", "S", "S", "S", "S", "S", "S", "Ti", "Ti", "Ti", "Ti", "Ti", "Ti", "Ti", "Ti", "Ti", "Ti", "C", "C", "C", "C", "C", "C", "C", "C", "C", "C", "Ti", "Ti", "Ti", "Ti", "Ti", "Ti", "Ti", "Ti", "Ti", "Ti", "Cu", "Cu", "Cu", "Cu", "Cu", "Cu", "Cu", "Au", "Au", "Au", "Au", "Au", "Au", "Au", "Cu", "Cu", "Cu", "Cu", "Cu", "Cu", "Cu", "Au", "Au", "Au", "Au", "Au", "Au", "Au", "Cu", "Cu", "Cu", "Cu", "Cu", "Cu", "Cu", "Au", "Au", "Au", "Au", "Au", "Au", "Au", "Cu", "Cu", "Cu", "Cu", "Cu", "Cu", "Cu", "Au", "Au", "Au", "Au", "Au", "Au", "Au"], "positions_angstrom": [[-7.989, -10.147, 5.5], [-11.184, -10.147, 5.5], [-6.391, -7.38, 5.5], [-9.587, -7.38, 5.5], [-4.794, -4.612, 5.5], [-7.989, -4.612, 5.5], [-3.196, -1.845, 5.5], [-6.391, -1.845, 5.5], [-1.598, 0.922, 5.5], [-4.794, 0.922, 5.5], [-9.587, -9.224, 7.004], [-7.99, -11.992, 7.004], [-7.99, -6.457, 7.004], [-6.392, -9.224, 7.004], [-6.392, -3.69, 7.004], [-4.794, -6.457, 7.004], [-4.794, -0.922, 7.004], [-3.196, -3.69, 7.004], [-3.196, 1.845, 7.004], [-1.599, -0.922, 7.004], [-6.391, -11.069, 8.258], [-9.587, -11.069, 8.258], [-4.794, -8.302, 8.258], [-7.989, -8.302, 8.258], [-3.196, -5.534, 8.258], [-6.391, -5.534, 8.258], [-1.598, -2.767, 8.258], [-4.794, -2.767, 8.258], [-0.0, 0.0, 8.258], [-3.196, 0.0, 8.258], [-7.989, -10.147, 9.351], [-11.184, -10.147, 9.351], [-6.391, -7.38, 9.351], [-9.586, -7.38, 9.351], [-4.793, -4.612, 9.351], [-7.989, -4.612, 9.351], [-3.195, -1.845, 9.351], [-6.391, -1.845, 9.351], [-1.598, 0.922, 9.351], [-4.793, 0.922, 9.351], [-9.589, -9.225, 11.06], [-7.991, -11.992, 11.057], [-7.992, -6.459, 11.059], [-6.393, -9.225, 11.058], [-6.391, -3.694, 11.054], [-4.794, -6.459, 11.057], [-4.792, -0.923, 11.053], [-3.196, -3.692, 11.054], [-3.196, 1.845, 11.055], [-1.597, -0.924, 11.055], [-7.993, -10.144, 12.753], [-11.189, -10.14, 12.754], [-6.389, -7.379, 12.758], [-9.599, -7.384, 12.763], [-4.796, -4.614, 12.752], [-7.988, -4.61, 12.748], [-3.194, -1.841, 12.742], [-6.386, -1.852, 12.745], [-1.603, 0.914, 12.755], [-4.792, 0.924, 12.746], [-11.18, -8.314, 13.917], [-9.602, -11.072, 13.886], [-9.607, -5.538, 13.902], [-7.999, -8.291, 13.895], [-7.983, -2.759, 13.887], [-6.372, -5.54, 13.906], [-6.378, -0.004, 13.876], [-4.806, -2.774, 13.898], [-4.809, 2.766, 13.901], [-3.187, -0.008, 13.904], [-9.549, -9.258, 15.001], [-8.013, -11.967, 14.972], [-7.994, -6.404, 14.957], [-6.446, -9.237, 14.991], [-6.43, -3.711, 14.99], [-4.747, -6.471, 14.99], [-4.784, -0.925, 14.971], [-3.182, -3.65, 14.95], [-3.215, 1.852, 14.972], [-1.595, -0.971, 14.999], [-14.425, -11.456, 17.511], [-22.644, -22.853, 17.302], [-19.055, -11.852, 17.271], [-18.635, -17.238, 17.41], [-18.684, -14.314, 17.482], [-18.271, -19.881, 17.404], [-23.006, -19.712, 17.459], [-16.38, -13.047, 17.199], [-17.011, -10.321, 17.212], [-16.512, -15.884, 17.253], [-20.706, -18.659, 17.292], [-20.823, -15.799, 17.192], [-20.579, -21.352, 17.194], [-20.06, -24.172, 17.261], [-16.108, -11.532, 19.573], [-24.331, -22.698, 19.588], [-15.884, -14.388, 19.562], [-20.221, -17.121, 19.579], [-20.427, -14.325, 19.572], [-19.985, -19.898, 19.596], [-19.779, -22.603, 19.588], [-13.756, -12.965, 19.627], [-21.89, -24.003, 19.68], [-18.228, -12.938, 19.651], [-17.788, -18.488, 19.638], [-18.068, -15.733, 19.664], [-22.377, -18.482, 19.681], [-22.195, -21.254, 19.594], [-13.42, -11.54, 21.896], [-21.637, -22.609, 21.896], [-17.985, -11.54, 21.896], [-17.529, -17.074, 21.896], [-17.757, -14.307, 21.896], [-22.094, -17.074, 21.896], [-21.865, -19.842, 21.896], [-15.588, -12.923, 21.897], [-15.817, -10.156, 21.897], [-15.36, -15.691, 21.897], [-19.697, -18.458, 21.897], [-19.925, -15.691, 21.897], [-19.469, -21.225, 21.897], [-24.034, -21.225, 21.897], [-15.216, -11.54, 24.112], [-23.433, -22.609, 24.112], [-14.988, -14.307, 24.112], [-19.324, -17.074, 24.112], [-19.553, -14.307, 24.112], [-19.096, -19.842, 24.112], [-23.661, -19.842, 24.112], [-17.613, -10.156, 24.113], [-21.036, -23.993, 24.113], [-17.384, -12.923, 24.113], [-16.928, -18.458, 24.113], [-17.156, -15.691, 24.113], [-21.493, -18.458, 24.113], [-21.265, -21.225, 24.113]]}, "structure_relaxed_by_DFT": {"cell_angstrom": [[-4.793, 2.767, 0.0], [-7.989, -13.837, 0.0], [0.0, 0.0, 29.613]], "elements": ["S", "S", "S", "S", "S", "S", "S", "S", "S", "S", "Ti", "Ti", "Ti", "Ti", "Ti", "Ti", "Ti", "Ti", "Ti", "Ti", "C", "C", "C", "C", "C", "C", "C", "C", "C", "C", "Ti", "Ti", "Ti", "Ti", "Ti", "Ti", "Ti", "Ti", "Ti", "Ti", "S", "S", "S", "S", "S", "S", "S", "S", "S", "S", "Ti", "Ti", "Ti", "Ti", "Ti", "Ti", "Ti", "Ti", "Ti", "Ti", "C", "C", "C", "C", "C", "C", "C", "C", "C", "C", "Ti", "Ti", "Ti", "Ti", "Ti", "Ti", "Ti", "Ti", "Ti", "Ti", "Cu", "Cu", "Cu", "Cu", "Cu", "Cu", "Cu", "Au", "Au", "Au", "Au", "Au", "Au", "Au", "Cu", "Cu", "Cu", "Cu", "Cu", "Cu", "Cu", "Au", "Au", "Au", "Au", "Au", "Au", "Au", "Cu", "Cu", "Cu", "Cu", "Cu", "Cu", "Cu", "Au", "Au", "Au", "Au", "Au", "Au", "Au", "Cu", "Cu", "Cu", "Cu", "Cu", "Cu", "Cu", "Au", "Au", "Au", "Au", "Au", "Au", "Au"], "positions_angstrom": [[-7.989, -10.147, 5.5], [-11.184, -10.147, 5.5], [-6.391, -7.38, 5.5], [-9.587, -7.38, 5.5], [-4.794, -4.612, 5.5], [-7.989, -4.612, 5.5], [-3.196, -1.845, 5.5], [-6.391, -1.845, 5.5], [-1.598, 0.922, 5.5], [-4.794, 0.922, 5.5], [-9.587, -9.224, 7.004], [-7.99, -11.992, 7.004], [-7.99, -6.457, 7.004], [-6.392, -9.224, 7.004], [-6.392, -3.69, 7.004], [-4.794, -6.457, 7.004], [-4.794, -0.922, 7.004], [-3.196, -3.69, 7.004], [-3.196, 1.845, 7.004], [-1.599, -0.922, 7.004], [-6.391, -11.069, 8.258], [-9.587, -11.069, 8.258], [-4.794, -8.302, 8.258], [-7.989, -8.302, 8.258], [-3.196, -5.534, 8.258], [-6.391, -5.534, 8.258], [-1.598, -2.767, 8.258], [-4.794, -2.767, 8.258], [-0.0, 0.0, 8.258], [-3.196, 0.0, 8.258], [-7.989, -10.147, 9.351], [-11.184, -10.147, 9.351], [-6.391, -7.38, 9.351], [-9.586, -7.38, 9.351], [-4.793, -4.612, 9.351], [-7.989, -4.612, 9.351], [-3.195, -1.845, 9.351], [-6.391, -1.845, 9.351], [-1.598, 0.922, 9.351], [-4.793, 0.922, 9.351], [-9.59, -9.226, 11.054], [-7.991, -11.994, 11.053], [-7.993, -6.46, 11.052], [-6.392, -9.226, 11.053], [-6.392, -3.694, 11.051], [-4.796, -6.46, 11.054], [-4.793, -0.926, 11.051], [-3.196, -3.694, 11.048], [-3.194, 1.842, 11.05], [-1.597, -0.926, 11.052], [-7.993, -10.151, 12.729], [-11.19, -10.148, 12.744], [-6.398, -7.38, 12.749], [-9.594, -7.387, 12.752], [-4.795, -4.619, 12.746], [-7.992, -4.615, 12.725], [-3.195, -1.848, 12.729], [-6.392, -1.852, 12.74], [-1.601, 0.912, 12.745], [-4.789, 0.915, 12.734], [-11.176, -8.315, 13.891], [-9.599, -11.074, 13.868], [-9.609, -5.54, 13.877], [-7.999, -8.3, 13.875], [-7.988, -2.766, 13.87], [-6.378, -5.542, 13.888], [-6.38, -0.008, 13.865], [-4.807, -2.778, 13.875], [-4.803, 2.759, 13.876], [-3.183, -0.012, 13.879], [-9.549, -9.266, 14.963], [-8.006, -11.97, 14.93], [-8.0, -6.41, 14.92], [-6.439, -9.242, 14.95], [-6.429, -3.714, 14.952], [-4.754, -6.478, 14.953], [-4.779, -0.929, 14.938], [-3.188, -3.656, 14.919], [-3.212, 1.846, 14.936], [-1.587, -0.973, 14.956], [-14.457, -11.428, 17.435], [-22.667, -22.805, 17.288], [-19.062, -11.822, 17.261], [-18.635, -17.226, 17.359], [-18.694, -14.308, 17.418], [-18.268, -19.897, 17.352], [-23.005, -19.729, 17.402], [-16.404, -13.043, 17.17], [-17.02, -10.308, 17.162], [-16.506, -15.874, 17.218], [-20.707, -18.656, 17.254], [-20.836, -15.8, 17.141], [-20.576, -21.355, 17.134], [-20.099, -24.16, 17.234], [-16.111, -11.519, 19.493], [-24.334, -22.697, 19.535], [-15.884, -14.379, 19.508], [-20.22, -17.099, 19.509], [-20.428, -14.328, 19.504], [-19.983, -19.911, 19.534], [-19.778, -22.582, 19.508], [-13.758, -12.963, 19.557], [-21.878, -24.004, 19.615], [-18.224, -12.94, 19.592], [-17.794, -18.491, 19.574], [-18.058, -15.732, 19.599], [-22.358, -18.481, 19.616], [-22.194, -21.257, 19.532], [-13.413, -11.537, 21.795], [-21.63, -22.606, 21.795], [-17.978, -11.537, 21.795], [-17.521, -17.072, 21.795], [-17.749, -14.304, 21.795], [-22.086, -17.072, 21.795], [-21.858, -19.839, 21.795], [-15.581, -12.921, 21.795], [-15.809, -10.154, 21.795], [-15.353, -15.688, 21.795], [-19.69, -18.456, 21.795], [-19.918, -15.688, 21.795], [-19.461, -21.223, 21.795], [-24.026, -21.223, 21.795], [-15.209, -11.537, 24.011], [-23.426, -22.606, 24.011], [-14.98, -14.304, 24.011], [-19.317, -17.072, 24.011], [-19.545, -14.304, 24.011], [-19.089, -19.839, 24.011], [-23.654, -19.839, 24.011], [-17.605, -10.154, 24.011], [-21.029, -23.99, 24.011], [-17.377, -12.921, 24.011], [-16.921, -18.456, 24.011], [-17.149, -15.688, 24.011], [-21.486, -18.456, 24.011], [-21.257, -21.223, 24.011]]}, "work_of_adhesion_is_capped": "The calculated work to part is larger than the metal's own work of cohesion, so the work of adhesion is the latter. The work to part is the interface's, and a margin of under about 0.1 J/m² doesn't settle which would break first.", "run_times": ["search of a film's placings with PET-MAD (136 atoms): 92 s on 16 vCPUs (AMD EPYC).", "r²SCAN+rVV10 relaxation of a slab, 5 runs (56 to 136 atoms): 55 to 355 s each on 16 vCPUs (AMD EPYC)."]}